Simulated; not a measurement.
{"formula": "PSe", "space_group": "C2/m", "property": "Bader charges", "method": {"name": "r²SCAN+rVV10, with Bader's analysis of the density", "program": "our DFT code", "known_error": "In our tests on over 100 crystals, our DFT code's and VASP's mean charges of an element differed by 0.01 e in the median, and by about 0.3 e at most, in perchlorates, where our DFT code's match a calculation with all the electrons."}, "notes": ["A Bader charge is not an oxidation state: in a salt it's usually smaller, and in an alloy it also counts how the atoms share the space.", "Our own script averages the atoms' charges, and gives any maximum of the density on a bond between two like atoms of a non-metal or metalloid to those atoms."], "caution": "The crystal's structure or ground state is in some doubt; see the notes after the results.", "values": {"mean_charges_e": {"P": 0.28, "Se": -0.28}, "mean_basin_volumes_Å3": {"P": 21.1, "Se": 29.2}}, "structure": {"cell": {"a": 12.809, "b": 3.363, "c": 4.736, "beta": 99.93}, "sites": [["P", "4i", 0.078, 0, 0.4264], ["Se", "4i", 0.3535, 0, 0.2607]], "relaxed_in": "r²SCAN+rVV10", "starting_structure": "a calculated one from the Alexandria database"}, "ground_state": {"method": "r²SCAN+rVV10", "program": "our DFT code", "energy_above_hull_meV_per_atom": 61, "magnetic_order": "none"}, "notes_on_the_results": {"notes": ["The remaining notes are on the crystal's structure and ground state.", "The crystal lies 61 meV per atom above another structure of this formula, one from the Materials Project in space group P2_1/c.", "At its size, the gap in r²SCAN+rVV10 is typically 20 to 40% too narrow, by our tests, and can be under half the real one."]}, "run_times": {"this_property": ["Our DFT code, r²SCAN+rVV10 single point with Bader charges (4 atoms, 405 k-points): 13 s on 4 vCPUs (Intel Xeon)."]}}